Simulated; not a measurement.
{"material": "amorphous Si₁₁As₆Se₈₃", "nominal_atomic_percent": {"As": 6.0, "Se": 83.0, "Si": 11.0}, "how_its_cells_were_made": "A learned potential (a NEP) cooled 6 melts of about 100 atoms (starting temperature 1200 K) at 0.7 K/ps, under 0.3 GPa, and another, PET-MAD, annealed them. VASP, in r²SCAN+rVV10 without spin, then relaxed each glass's atoms and volume at 0 K. The melts were cooled under a load, which was chosen to bring six trial glasses near their measured densities. So fast a quench leaves more disorder than a real glass has, and the composition may really crystallise or unmix.", "cell": "Number 2 of 6. One cell's values scatter about the glass's.", "atoms_in_the_cell": {"As": 6, "Se": 83, "Si": 11}, "structure": {"method": "A learned potential's quench, last relaxed in r²SCAN+rVV10 by our DFT code.", "cubic_cell_side_angstrom": 14.484, "positions_angstrom": {"As": [[5.7, 7.71, 2.69], [13.97, 4.99, 10.14], [3.86, 1.42, 13.72], [1.93, 12.45, 9.0], [7.35, 7.83, 9.26], [1.51, 2.35, 9.53]], "Se": [[4.95, 2.65, 8.76], [3.09, 10.84, 7.56], [6.34, 0.1, 11.72], [4.74, 11.13, 2.82], [7.63, 3.6, 5.86], [6.13, 5.73, 9.1], [3.61, 14.13, 9.42], [9.96, 10.34, 0.29], [6.98, 5.83, 5.41], [12.62, 2.34, 13.81], [0.78, 6.01, 14.06], [9.79, 4.66, 12.73], [2.48, 6.58, 2.61], [4.51, 14.32, 1.0], [9.71, 0.42, 13.05], [9.65, 5.95, 3.92], [5.32, 4.74, 0.05], [10.63, 3.08, 9.41], [8.17, 0.34, 5.91], [13.91, 0.3, 7.19], [0.7, 4.21, 8.2], [5.81, 0.01, 5.47], [7.39, 7.47, 0.94], [4.95, 1.53, 4.01], [10.13, 8.33, 13.65], [0.05, 3.41, 4.36], [10.57, 9.63, 2.47], [13.91, 10.5, 10.44], [4.04, 8.82, 14.25], [11.24, 9.38, 5.71], [1.23, 13.34, 6.85], [13.77, 11.97, 12.29], [10.99, 2.47, 4.87], [2.93, 8.24, 4.2], [5.98, 8.76, 7.47], [1.58, 0.59, 13.77], [8.36, 2.19, 9.33], [10.06, 5.07, 10.41], [6.56, 4.72, 11.14], [11.66, 14.08, 9.99], [9.71, 14.43, 0.89], [8.38, 13.31, 12.01], [0.2, 3.08, 11.44], [3.37, 3.45, 0.45], [5.56, 5.47, 3.51], [1.79, 11.56, 0.77], [12.69, 12.58, 1.24], [3.62, 11.91, 12.27], [6.32, 11.6, 9.57], [12.53, 1.89, 1.59], [12.01, 4.63, 13.49], [0.02, 3.23, 2.01], [0.58, 8.0, 7.01], [12.4, 8.1, 12.89], [9.91, 10.81, 8.69], [3.46, 3.31, 10.52], [2.54, 7.05, 6.19], [6.52, 11.27, 1.3], [8.47, 3.33, 2.04], [9.97, 9.98, 10.97], [12.36, 7.92, 9.01], [4.0, 8.67, 10.51], [12.19, 13.31, 7.81], [7.24, 8.86, 4.15], [0.38, 7.15, 1.53], [13.67, 14.03, 11.18], [12.28, 5.41, 6.55], [11.78, 5.56, 2.84], [3.34, 1.95, 7.13], [7.88, 1.05, 1.86], [13.4, 7.26, 5.54], [9.59, 11.18, 5.56], [8.41, 0.16, 8.26], [0.89, 7.75, 12.36], [6.93, 9.88, 12.53], [10.96, 12.77, 4.48], [3.81, 3.29, 5.31], [14.06, 10.71, 3.86], [1.21, 14.14, 3.03], [5.02, 5.94, 12.58], [1.4, 6.44, 10.49], [9.07, 7.09, 7.72], [5.81, 10.57, 4.87]], "Si": [[4.99, 12.99, 10.81], [12.11, 9.21, 10.9], [4.66, 9.88, 12.33], [2.31, 13.79, 1.04], [10.6, 8.82, 7.84], [12.0, 11.34, 3.0], [4.77, 10.07, 8.87], [0.22, 12.22, 2.28], [6.28, 9.27, 0.14], [9.19, 3.71, 4.18], [12.43, 4.25, 4.59]]}}, "density": {"method": "The volume that VASP's r²SCAN+rVV10 gave after the learned potential's quench.", "known_error": "It was about 4% under the measured density in 32 chalcogenide glasses and films.", "g_per_cm3": 4.0}, "thermal_conductivity": {"method": "Calculated by the harmonic theory of Allen and Feldman, in r²SCAN+rVV10 without spin, by our plane-wave PAW DFT code. That relaxed the cell's atoms again at its volume, to 0.003 eV/Å, and found its force constants by perturbation theory, at 300 eV and Γ. They were interpolated to 4×4×4 wavevectors, with the long-ranged forces of the Born charges. A mode's diffusivity sums its couplings to the others by the heat flux, and we gave that sum's delta function a Gaussian's standard deviation of 0.38 meV, which is four spacings of the lower half of the modes. The modes have Bose–Einstein statistics, and the structure is frozen at every temperature. Anharmonicity, the long free paths of sound waves, any electrons' heat and a film's interfaces are left out.", "known_error": "It usually reads low, and it failed its check on changes. For about 35 chalcogenide glasses and films at room temperature, it gave a median of about 0.75 of the measured value, and 0.6 to 1.15 for eight in ten. Most bulk selenides read about 0.7, as did Ge₂Sb₂Te₅, the best-measured film, while one laboratory's films and two Te-rich glasses mostly read high. It followed the changes among bulk Ge–Ga–Se glasses, but among like tellurides it did worse than assuming none. Other temperatures are unchecked, and many such glasses soften or crystallise below 600 K.", "at_300_k_w_per_m_k": 0.125, "along_x_y_and_z_at_300_k_w_per_m_k": [0.118, 0.111, 0.146], "by_temperature_w_per_m_k": {"100 K": 0.115, "150 K": 0.12, "200 K": 0.123, "250 K": 0.124, "300 K": 0.125, "400 K": 0.126, "500 K": 0.126, "600 K": 0.126}}, "dielectric_response": {"method": "Perturbation theory in r²SCAN+rVV10 by our DFT code, on one shifted k-point, with the ions' part from the harmonic modes at Γ. One soft mode can dominate that part in a cell.", "known_error": "These weren't checked against measurements, and defect levels in a quenched cell's gap can inflate them. In 99 chalcogenide cells the electronic constant was a median 6% above that of a method in VASP, and the static one 9%. In this cell, the program warned that the k-points may be too few for this response.", "electronic_dielectric_constant": 6.46, "static_dielectric_constant": 8.01, "mean_born_charges_e": {"As": 1.54, "Se": -0.42, "Si": 2.36}}, "run_times": ["r²SCAN+rVV10 relaxation, perturbation theory with a field and Allen–Feldman sums in our DFT code (100 atoms): 1,139 s on 16 vCPUs (AMD EPYC)."]}